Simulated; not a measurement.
{"formula": "CaCoO3", "space_group": "Pnma", "property": "vacancy", "of": {"defect": "Co vacancy", "charge": 0}, "method": {"name": "r²SCAN+U (U = 2.3 eV on Co) supercell, relaxed in a fixed cell", "program": "dft", "known_error": ""}, "notes": ["The remaining notes are on the crystal's structure and ground state.", "r²SCAN+U can choose the wrong magnetic order, or give one to a crystal that really has none."], "caution": "Some of these results are doubtful; see the notes after them.", "structure": {"cell": {"a": 5.526, "b": 7.441, "c": 5.243}, "sites": [["Ca", "4c", 0.0604, 0.25, 0.4905], ["Co", "4a", 0, 0, 0], ["O", "4c", 0.4767, 0.25, 0.5841], ["O", "8d", 0.1851, 0.5383, 0.727]], "relaxed_in": "r²SCAN+U (U = 2.3 eV on Co)", "starting_structure": "a calculated one from the Open Quantum Materials Database"}, "values": {"formation_energy_with_its_atom_put_in_its_element_eV": null, "element_as": null, "change_of_net_moment_muB": null}, "ground_state": {"method": "r²SCAN+U", "program": "dft", "energy_above_hull_meV_per_atom": 102, "magnetic_order": "antiferromagnetic"}, "notes_on_the_results": {"notes": ["Those differ slightly, which adds to the error of any difference between the runs, and can by itself fail a check.", "Its energy isn't settled. With the atom put back, the supercell doesn't return to the crystal's state, but stays 0.35 eV above it. In a supercell of 80 atoms that repeats every 9.1 Å, the calculation gave 4.57 eV for the vacancy, against Co's fitted energy. Relaxed again without the vacancy, the supercell stays 0.35 eV above the undistorted crystal, so the vacancy is set against the undistorted one, with only 0.05 eV taken off for that. The cell's net moment changed by 5.12 μB. A lone vacancy's energy in this crystal may be very different, so nothing here counts as a value. A learned potential (PET-OMat) gave DFT its first guess.", "The remaining notes are on the crystal's structure and ground state.", "In its magnetic order, a distortion shifts atoms by up to 0.04 Å, which is averaged out in the structure that is given.", "The crystal comes out as a metal with its U, which suits insulators: a U favours moments, and an order of charges or orbitals that would open a gap can be missed."]}, "run_times": {"this_property": ["The learned potential PET-OMat, relaxations of a supercell with a vacancy (79 atoms, 1 defect position): 2.6 min on 16 vCPUs (AMD EPYC).", "r²SCAN+U relaxation in a fixed cell, 4 runs (3×3×3 k-mesh, spin-polarised): from 6.4 min (80 atoms, 7 steps) to 17 min (79 atoms, 14 steps) on 16 vCPUs (AMD EPYC), summing to 49 min.", "r²SCAN+U single point, 4 runs (spin-polarised): from 50 s (40 atoms, 54 k-points) to 65 min (79 atoms, 192 k-points) on 16 vCPUs (AMD EPYC), summing to 73 min.", "r²SCAN+U single point (80 atoms, 192 k-points, spin-polarised): 95 min on 32 vCPUs (Intel Xeon).", "Together these used 84 vCPU-hours.", "Its runs, timed or not, include those on the perfect crystal, but not any shared ones behind its element's energy."]}}